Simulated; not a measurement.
{"formula": "YPd4Au3O12", "space_group": "Im-3", "property": "orbital make-up of the electronic states", "method": {"name": "r²SCAN, with Löwdin's projections of the states", "program": "our DFT code", "known_error": "In our tests on 61 crystals, our DFT code and VASP agreed within 0.05 eV on a centre and 1 point on a share nine times in ten, but another choice of orbitals often changes a share by 10 to 60% of itself, and typically moves a centre by 0.1 eV, or by 0.3 for an early metal's d and 0.7 for a metal's p."}, "notes": ["Our DFT code projects the states on free atoms' orbitals, made orthogonal by Löwdin's method, and our own script averages over energy, so counts and shares are approximate.", "A shell's centre is the mean energy of the middle 80% of its filled states, over all its element's atoms, and its marks are the means around their 10% and 90% points. Its count includes its share of the bonds, so a formally empty shell has one too.", "What a shell has below the lowest energy that is counted, as in the 2s bands of N, O and F, is left out, so its count can be short.", "Energies are from the Fermi level, and states are counted down to −12 eV. A shell may have gaps between its marks, so its centre is a mean and needn't be a level. Weight in a distant band can pull a mark far out, and the centre too.", "Densities of states are of both spins, and are converged to about 5%, except beside narrow peaks and in dips. Those at the Fermi level are averaged over about 0.1 eV, so beside a steep edge they take in its tail.", "The rest of the states lies in shells that aren't named, such as most elements' outer s, or in no orbital, as between the atoms. Most metals' empty p shells aren't projected on, so their neighbours' counts and shares take in part of that weight.", "The d shell of Y is wide enough to take in part of the neighbours' states, so its weight in the filled states and at the Fermi level can be too high.", "These states are calculated without spin–orbit coupling, which would split Au 5d."], "structure": {"cell": {"a": 7.707}, "sites": [["Y", "2a", 0, 0, 0], ["Pd", "8c", 0.25, 0.25, 0.25], ["Au", "6b", 0, 0.5, 0.5], ["O", "24g", 0, 0.1646, 0.2948]], "relaxed_in": "r²SCAN", "starting_structure": "a calculated one from the Open Quantum Materials Database"}, "values": {"filled_shells": {"Y 4d": {"electrons_per_atom": 1.0, "centre_eV": -4.45, "lower_mark_eV": -7.7, "upper_mark_eV": -1.8}, "Pd 4d": {"electrons_per_atom": 8.2, "centre_eV": -3.81, "lower_mark_eV": -7.2, "upper_mark_eV": -1.2}, "Au 5d": {"electrons_per_atom": 8.8, "centre_eV": -4.77, "lower_mark_eV": -7.6, "upper_mark_eV": -2.5}, "O 2p": {"electrons_per_atom": 4.9, "centre_eV": -4.71, "lower_mark_eV": -7.6, "upper_mark_eV": -1.8}}, "states_at_the_fermi_level_per_eV_per_atom": 0.43, "mean_states_per_eV_per_atom_in_ranges_from_the_fermi_level": {"−1.5 to 0 eV": 0.25, "−0.3 to 0 eV": 0.46, "0 to 0.3 eV": 0.37, "0 to 1.5 eV": 0.35}, "shares_at_the_fermi_level_percent": {"Pd 4d": 48, "O 2p": 35, "Au 5d": 7, "Y 4d": 1, "the rest": 10}, "states_at_the_fermi_level_per_eV_per_atom_of_its_element": {"Y 4d": 0.069, "Pd 4d": 1.03, "Au 5d": 0.19, "O 2p": 0.25}}, "ground_state": {"method": "r²SCAN", "program": "our DFT code", "energy_above_hull_meV_per_atom": 50, "magnetic_order": "none"}, "notes_on_the_results": {"notes": ["Within 1.5 eV of the Fermi level the density of states, per eV and atom and averaged over about 0.1 eV, is highest (0.99) at the lower end of that range. Unaveraged, it is under 0.002, as in a gap or a very light band, from about −1.08 to −0.63 eV."]}, "run_times": {"this_property": ["Our DFT code, r²SCAN single point with density of states (20 atoms, 7×7×7 k-mesh, 12×12×12 k-mesh for the density of states): 13 s on 16 vCPUs (AMD EPYC)."]}}